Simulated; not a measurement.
{"subject": "Diffusion of one P adatom on Nb(110)", "series": ["Adatoms on Nb(110), in which the adatom changes", "P adatoms on metals' bcc (110) faces, in which the substrate's metal changes"], "substrate": "The cell has Nb₆₄ and one adatom, in 11.41 × 11.41 Å at 109°, and is 22.5 Å high. It was cut from the bcc crystal (a = 3.294 Å in r²SCAN+rVV10), with close-packed rows along x, and its lowest 32 atoms are held. The clean slab was relaxed in each semilocal method, also from one random shake, which found nothing lower by over 0.02 eV. No other reconstruction was tried, whatever the real face does.", "method": {"r²SCAN+rVV10": "Plane-wave PAW in the DFT code, with a cutoff of 450 eV (the middle of a smooth one), 3 × 3 k-points centred on Γ, Gaussian smearing of 0.15 eV extrapolated to zero, and a dipole correction. Sites and saddles were run without spin, unless a test of each found a lower magnetic state. Each site and saddle is converged to 0.03 eV/Å on DFT's own forces, and each saddle's DFT curvature along its path is negative or nearly zero, unless a doubt says otherwise. Forces had an SCF tolerance of 1e-6 eV an atom, which is looser than the default. Each energy had the default, and the program's search for lower electronic states.", "PBEsol": "Converged in the same way at its own lattice constant (-0.7%), with a cutoff of 420 eV. Its points began at r²SCAN+rVV10's, and it had no search of its own for other sites or paths.", "RPBE": "Converged in the same way at its own lattice constant (+1.1%), with a cutoff of 420 eV. Its points began at r²SCAN+rVV10's, and it had no search of its own for other sites or paths.", "search": "The learned potential PET-MAD-S v1.6.0, corrected to this case's 11 r²SCAN+rVV10 points, proposed the structures. From 6 unlike places it found 1 site and traced 2 paths between sites. Exchange with the surface's atoms isn't covered. Every energy here is DFT's, but which sites a saddle joins, and the stability of each point in other directions, rest on that corrected potential.", "left_out": "The energies have no zero-point or thermal part, and no spin–orbit coupling. The cell is neutral, and the surface has no defects but those named."}, "known_errors": ["Against 87 measured barriers on flat faces, mostly of metals, r²SCAN+rVV10's median error is 26% (0.08 eV), more often too high than too low, which misses our mark of 20%. Between cases that share an adatom or a substrate and differ by over 0.1 eV, it has the right order in 169 of 186 pairs, with a mean error of 47% of the mean difference. The measurements have errors too, and those of different laboratories sometimes differ severalfold. On the 67 that all three have, the median errors are 25% in r²SCAN+rVV10, 26% in PBEsol and 19% in RPBE.", "Against 26 measured adsorption energies of metal atoms, nearly all on metals, r²SCAN+rVV10's median error is 26% (0.53 eV; always guessing the measured median gives 15%), and it binds too strongly in 21. That misses our mark of 10%.", "A harder search from other starts, begun on another potential, was made for 24 random cases of this sort. It changed none of 31 barriers by over 0.03 eV, and 2 more had a value in only one of the searches. Rearranged structures are only met by chance, and it met one over 0.1 eV below the usual search's lowest in 1 of those cases. In one its lowest site was 1.6 eV (20%) higher.", "In 15 random cases on flat metals, two more layers with a finer k-mesh and more vacuum changed barriers by a mean of 0.01 eV (2% of their mean size) and at most 0.03 eV, and adsorption energies by a mean of 0.04 eV (1% or less of their mean size) and at most 0.14 eV. In 1 case the larger cell gave no barrier. In one more the two cells' lowest sites were unlike structures, 2.8 eV apart.", "In 11 random cases on flat metals, a wider cell changed barriers by a mean of 0.01 eV (3% of their mean size) and at most 0.07 eV, and adsorption energies by a mean of 0.04 eV (1% of their mean size) and at most 0.11 eV. In one more the two cells' lowest sites were unlike structures, 1.1 eV apart."], "meanings": "An adsorption energy is from the clean slab and the free atom, and is negative where the atom binds. A barrier for hopping is the highest saddle on the lowest route that was found from the adatom's lowest site to a copy of it, less that site's energy. A structure counts as rearranged, and not as a site, if an atom of the slab has left its place, or if the adatom lies over 2 Å below where it would touch the slab from above (by covalent radii).", "energies_eV": {"barrier for hopping, in the easiest direction": {"r²SCAN+rVV10": 0.601, "PBEsol": 0.65, "RPBE": 0.583}, "adsorption energy": {"r²SCAN+rVV10": -5.797, "PBEsol": -5.958, "RPBE": -5.197}}, "agreement_between_methods": ["The barrier for hopping spans 0.067 eV among these 3 methods, or 11% of their mean size.", "The adsorption energy spans 0.761 eV among these 3 methods, or 13% of their mean size.", "They agree on the sign of each energy that more than one of them gives."], "rates_per_second": {"about": "At 25, 100, 250 and 400 °C, for crossing one copy of that saddle from the site that its barrier counts from, by transition-state theory with no tunnelling or recrossing. Every method takes r²SCAN+rVV10's prefactors, which treat the adatom alone, on a held slab, as a quantum harmonic oscillator. The prefactors haven't been checked against measurements, and an error of 0.1 eV in a barrier changes a rate 49-fold at 25 °C and 5.6-fold at 400 °C.", "hopping, in the easiest direction": {"prefactor": "4.1e12, 4.1e12, 4.1e12, 4.1e12 (from vibrations of 4.0, 8.6 and 9.3 THz at the site, and 8.1 and 9.7 THz across the saddle)", "r²SCAN+rVV10": "2.8e2, 3.1e4, 6.6e6, 1.3e8", "PBEsol": "4.2e1, 6.8e3, 2.2e6, 5.5e7", "RPBE": "5.7e2, 5.5e4, 9.8e6, 1.8e8", "fastest_over_slowest": "14, 8, 4.4, 3.2"}}, "routes_in_r²SCAN+rVV10": {"barrier for hopping, in the easiest direction": "Routes of this height span the whole plane. On the corrected potential one of them has 1 move, of 2.9 Å, and advances by (2.9, 0.0) Å."}, "sites_and_saddles_in_r²SCAN+rVV10": {"lowest site": {"place": "a long bridge (the lattice's own site)", "nearest_neighbours_A": "2 Nb at 2.41, 2 Nb at 2.77", "height_over_the_clean_slab's_outermost_atom_A": 1.63, "most_displaced_atom_of_the_slab": "Nb, by 0.12 Å", "adatom's_Bader_charge_e": -1.12, "adatom's_Hirshfeld_moment_muB": 0.0, "change_in_the_work_function_eV": 0.13, "atoms_around_the_adatom_A": "P 0.00 0.00 0.00; Nb 1.02 1.44 -1.65; Nb -1.02 -1.44 -1.65; Nb 1.90 -1.34 -1.51; Nb -1.90 1.34 -1.51; Nb 0.00 0.00 -3.85"}, "saddle of the hop": {"energy_over_the_lowest_site_eV": 0.601, "place": "a short bridge", "nearest_neighbours_A": "1 Nb at 2.39, 1 Nb at 2.40", "height_over_the_clean_slab's_outermost_atom_A": 1.74, "most_displaced_atom_of_the_slab": "Nb, by 0.21 Å", "adatom's_Bader_charge_e": -1.06, "adatom's_Hirshfeld_moment_muB": 0.0, "change_in_the_work_function_eV": 0.12, "adatom's_rough_share_of_the_motion_along_the_path": 0.93, "atoms_around_the_adatom_A": "P 0.00 0.00 0.00; Nb -0.58 1.53 -1.75; Nb 0.58 -1.53 -1.75; Nb -2.28 -1.29 -1.63; Nb 2.29 1.29 -1.63; Nb -3.40 1.41 -1.73; Nb 3.40 -1.40 -1.73; Nb -1.42 -0.01 -3.93; Nb 1.43 0.02 -3.93"}}, "clean_surface": {"work_function_eV": {"r²SCAN+rVV10": 4.67, "PBEsol": 4.6, "RPBE": 4.35}, "top_layer's_d_band_centre_from_the_Fermi_level_eV": {"r²SCAN+rVV10": {"Nb": 0.98}}}, "free_atom": {"moment_muB": {"r²SCAN+rVV10": 3.0, "PBEsol": 3.0, "RPBE": 3.0}}, "run_times": ["r²SCAN+rVV10 relaxation of a bulk metal in the DFT code (1 atoms): 10 s on 8 vCPUs (AMD EPYC).", "r²SCAN+rVV10 relaxation of a clean slab (64 atoms): 424 s on 16 vCPUs (AMD EPYC).", "search for sites and paths on the learned potential PET-MAD-S v1.6.0 (65 atoms): 74 s on 8 vCPUs (AMD EPYC).", "r²SCAN+rVV10 single points that steer the search in the DFT code (65 atoms): 19 s on one H100.", "search for sites and paths on the learned potential PET-MAD-S v1.6.0, corrected to the DFT points so far, 2 runs (65 atoms): 114 to 148 s each on 8 vCPUs (AMD EPYC, Intel Xeon).", "r²SCAN+rVV10 points that settle a minimum, and its search for lower states, in the DFT code (65 atoms): 60 s on one H100.", "r²SCAN+rVV10 points that settle a saddle, and its search for lower states, in the DFT code (65 atoms): 50 s on one H100.", "r²SCAN+rVV10 single point of a clean slab, with the search for lower states, in the DFT code (64 atoms): 1,320 s on 16 vCPUs (Intel Xeon).", "r²SCAN+rVV10 states of a free atom in the DFT code (1 atoms): 36 s on 8 vCPUs (AMD EPYC).", "r²SCAN+rVV10 single points for the adatom's vibrations in the DFT code, 2 runs (65 atoms): 19 to 21 s each on one H100.", "PBEsol relaxation of a bulk metal in the DFT code (1 atoms): 8 s on 8 vCPUs (AMD EPYC).", "PBEsol relaxation of a clean slab, 2 runs (64 atoms): 22 to 318 s each on 16 vCPUs (AMD EPYC).", "PBEsol single point of a clean slab, with the search for lower states, in the DFT code (64 atoms): 333 s on 16 vCPUs (AMD EPYC).", "PBEsol states of a free atom in the DFT code (1 atoms): 12 s on 8 vCPUs (AMD EPYC).", "PBEsol points that settle a minimum, and its search for lower states, in the DFT code (65 atoms): 26 s on one H100.", "PBEsol points that settle a saddle, and its search for lower states, in the DFT code (65 atoms): 32 s on one H100.", "RPBE relaxation of a bulk metal in the DFT code (1 atoms): 8 s on 8 vCPUs (AMD EPYC).", "RPBE relaxation of a clean slab, 2 runs (64 atoms): 37 to 348 s each on 16 vCPUs (AMD EPYC).", "RPBE single point of a clean slab, with the search for lower states, in the DFT code (64 atoms): 356 s on 16 vCPUs (AMD EPYC).", "RPBE states of a free atom in the DFT code (1 atoms): 13 s on 8 vCPUs (AMD EPYC).", "RPBE points that settle a minimum, and its search for lower states, in the DFT code (65 atoms): 30 s on one H100.", "RPBE points that settle a saddle, and its search for lower states, in the DFT code (65 atoms): 34 s on one H100."]}